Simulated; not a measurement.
{"formula": "WCl6", "space_group": "R-3", "property": "band gap", "method": {"name": "HSE06, without phonons or spin–orbit coupling, but for the values that name the coupling", "program": "dft", "known_error": ""}, "notes": ["The change that spin–orbit coupling makes to the gap is from HSE06 made self-consistent with it."], "values": {"band_gap_eV": 2.59, "gap_type": "direct", "valence_top_at": "Γ", "conduction_bottom_at": "Γ", "least_direct_gap_eV": 2.59, "band_gap_with_spin_orbit_eV": 2.5, "least_direct_gap_with_spin_orbit_eV": 2.5}, "structure": {"cell": {"a": 6.054, "c": 16.627}, "sites": [["W", "3a", 0, 0, 0], ["Cl", "18f", 0.0042, 0.3112, 0.0796]], "relaxed_in": "r²SCAN+rVV10", "starting_structure": "a measured one from the Crystallography Open Database"}, "ground_state": {"method": "r²SCAN+rVV10", "program": "dft", "energy_above_hull_meV_per_atom": 0, "band_gap_eV": 1.85, "band_gap_with_spin_orbit_eV": 1.78, "magnetic_order": "none"}, "run_times": {"this_property": ["HSE06 single point with band energies, 2 runs (7 atoms): 7 s (25 k-points, bands at 1 k-point) and 23 s (4×4×4 k-mesh, bands at 3 k-points) on 16 vCPUs (Intel Xeon).", "HSE06+SOC single point with band energies (7 atoms, 25 k-points, bands at 1 k-point): 36 s on 16 vCPUs (Intel Xeon).", "Together these used 18 vCPU-minutes."]}}